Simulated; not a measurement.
{"formula": "RbKIn2O2", "space_group": "Cm", "property": "effective masses", "method": {"name": "r²SCAN without spin–orbit coupling or phonons, as the bare bands' conductivity masses, averaged over each edge's carriers at 300 K", "program": "The DFT code and BoltzTraP2 26.3.1", "known_error": "In our tests against HSE06 with spin–orbit coupling, r²SCAN's mean masses were 8% off for the electrons of 12 semiconductors and 13% off for the holes of nine, which were mostly too light."}, "notes": ["A carrier's mass is the harmonic mean over directions.", "The distance to the next band is the least at one k-point, among the states within 0.1 eV of the edge.", "Coordinates of k are in the reciprocal axes of the conventional cell.", "The remaining notes are on the crystal's structure and ground state.", "The gap of an oxide of Zn, Cd, In or tetravalent Sn in r²SCAN is often half the real one."], "values": {"electron_mass_mₑ": 0.47, "electron_masses_by_direction_mₑ": {"at 2° from [10−1]": 0.38, "at 20° from the normal to the ab plane": 0.48, "along b": 0.61}, "electron_density_of_states_mass_mₑ": 0.74, "effective_density_of_conduction_states_at_300_K_per_cm3": 1.6e+19, "conduction_bottom_at": "near k = (0.77, 0, 0.37)", "distance_to_the_next_conduction_band_eV": 1.37, "hole_mass_mₑ": 1.0, "hole_masses_by_direction_mₑ": {"along b": 0.64, "at 5° from the normal to the ab plane": 0.92, "at 5° from a": 2.8}, "hole_density_of_states_mass_mₑ": 2.0, "effective_density_of_valence_states_at_300_K_per_cm3": 6.9e+19, "valence_top_at": "near k = (0, 0.45, 0)", "distance_to_the_next_valence_band_eV": 0.79}, "structure": {"cell": {"a": 13.467, "b": 3.508, "c": 6.362, "beta": 106}, "sites": [["Rb", "2a", 0, 0, 0], ["K", "2a", 0.2371, 0, 0.6796], ["In", "2a", 0.4642, 0, 0.4867], ["In", "2a", 0.7648, 0, 0.1918], ["O", "2a", 0.365, 0, 0.1467], ["O", "2a", 0.8625, 0, 0.5353]], "relaxed_in": "r²SCAN", "starting_structure": "a calculated one from the Open Quantum Materials Database"}, "ground_state": {"method": "r²SCAN", "program": "dft", "energy_above_hull_meV_per_atom": 45, "magnetic_order": "none"}, "run_times": {"this_property": ["r²SCAN single point with band energies, 2 runs (6 atoms, 160 k-points): 12 s (bands at 121 k-points) and 16 s (bands at 1 k-point) on 4 vCPUs.", "r²SCAN single point with band energies, 4 runs (6 atoms, 160 k-points): from 9 s (bands at 245 k-points) to 13 s (bands at 282 k-points) on 16 vCPUs (Intel Xeon), summing to 42 s.", "BoltzTraP2, band interpolation and Boltzmann transport (6 atoms, 2 bands, 608 irreducible k-points): 11 s on 4 vCPUs (AMD EPYC).", "Together these used 14 vCPU-minutes."]}}